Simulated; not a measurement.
{"material": "amorphous SiO₂/largely crystalline HfO₂ with an oxide layer of Mo", "family": "dipole layers between amorphous silica and largely crystalline hafnia", "design": {"dopant": "Mo", "codopant": null, "share": 50}, "added_cations_1e14_per_cm2": {"Mo": 7.26}, "method": "Learned potentials made this structure. NEP89 quenched the two films, and PET-MAD relaxed them, and then, with every mass set to 25 u, melted the middle of the stack at 5000 K, held it at 3200 K for 4.5 ps, cooled it to 1400 K in 9 ps and then to 100 K, and relaxed it. r²SCAN at 500 eV (PAW, Γ point, dipole correction) then relaxed it for up to 12 steps, towards 0.12 eV/Å. Atoms tagged 0 stayed where the potentials put them, and those tagged 2 moved as one body. The undoped stacks' and crystalline oxides' values were calculated beforehand in the DFT code, with the same PAW files. A threshold shift is the vacuum step of a blank, which is the same stack with a layer of HfO₂, less this stack's.", "check_against_measurements": "This method missed its check: for six elements, differences between mean shifts were 0.32 V off, where 0.25 was allowed and predicting no change gives 0.44. That supports a large change's direction, and not its size. The other quantities are unchecked. No measured shift was compared for Mo.", "limits": "There is no silicon channel, gate metal or fixed charge, and the layer was put at the interface by hand. The potentials have no explicit long-range electrostatics. PET-MAD's energies favour large dipoles more than r²SCAN's do, so it probably exaggerates differences between layers. The slab's free faces can set its gap. The melt's height is fixed by an assumed volume for each oxide, which the added thickness mostly repeats.", "note": "This is one small glass. Its step scatters from glass to glass by 0.6 to 1.2 V, depending on the layer, so only the mean of many is a prediction. A state's shares are as the DFT code divides it among the atoms, and another division would give other shares.", "zero_of_the_shifts": "The blank only adds HfO₂ to HfO₂, which should shift nothing, yet its vacuum step lies 0.26 ± 0.05 V from that of the stack with no layer, for an unknown cause. So the zero of these shifts is unsure by about that much, and those from the blank were mostly more negative than the measured ones. This layer's mean shift is negative from the blank and positive from the stack with no layer, so the calculation doesn't show which way it moves a threshold.", "threshold_shift_of_all_cells_V": {"mean": -0.252, "standard_error": 0.083, "cells": 124, "mean_from_the_stack_with_no_layer": 0.008}, "r2SCAN": {"vacuum_step_hafnia_less_silica_eV": -1.904, "slab_gap_eV": 1.833, "highest_filled_state_shares": {"Si": 0.0, "O": 0.97, "Hf": 0.0, "Mo": 0.03}, "lowest_empty_state_shares": {"Si": 0.0, "O": 0.37, "Hf": 0.04, "Mo": 0.6}, "threshold_shift_V": 0.303, "largest_force_left_eV_per_angstrom": 0.121, "dopants": {"Mo": {"effective_coordination_number": 4.05, "oxygen_bond_angstrom": 1.797, "share_of_its_oxygens_on_Si": 0.06, "share_of_its_oxygens_on_Hf": 0.48}}, "Si_O_Si_bridges": 47, "oxygens_on_one_Si": 2, "O_O_bonds": 0}, "structure_from_the_learned_potentials": {"cell_angstrom": [10.5, 10.5, 31.0], "elements": "Si Si Si Si O Si O O O O O O O O Si O Si O O O O Si Si O Si O Si Si O Si O Si O O Si O O Si Si O Si O O O Si O Si O O O O O O O O Si O O O Si O O O O O O Si O O O Si O O O O Hf Hf Hf O O Hf O Hf O Hf O O Hf O O Hf Hf O O Hf Hf O O Hf Hf O O O O Hf O O Hf O Hf O O Hf O O O O O O O Hf O O O O Hf Hf O O O O O Hf Hf O O O O O O O O Hf Hf O Mo Mo O O Mo O O O Mo O O O O O O O O O Mo O O Mo O O O O O O Mo O Mo", "tags": "10110101010010101001100110010000001010010001110011011111001011010101111012222222211112211112212111111122111221212121221211121121221112221212222211111111111111111111111111111111", "positions_angstrom": [[5.397, 9.816, 12.918], [0.029, 0.477, 6.365], [4.319, 1.171, 11.088], [1.414, 1.058, 10.037], [0.359, 4.674, 5.726], [9.315, 2.479, 11.144], [9.82, 3.483, 7.748], [8.608, 1.187, 11.835], [0.684, 6.24, 7.935], [6.833, 9.671, 12.128], [0.181, 1.954, 5.713], [3.672, 9.9, 8.017], [10.277, 7.597, 10.145], [10.15, 7.222, 5.737], [4.488, 3.877, 9.666], [7.643, 7.976, 5.815], [10.294, 6.203, 9.286], [6.54, 6.491, 7.613], [8.519, 3.264, 5.445], [4.918, 10.475, 10.15], [4.785, 9.288, 17.3], [5.299, 6.483, 8.625], [2.772, 0.63, 7.416], [3.906, 4.178, 12.878], [8.284, 10.105, 11.53], [7.267, 3.893, 7.667], [9.726, 9.904, 8.886], [2.889, 4.929, 11.851], [4.418, 3.445, 8.116], [9.18, 8.419, 6.241], [9.658, 9.838, 5.566], [4.358, 3.107, 6.546], [4.987, 6.878, 5.534], [2.139, 1.494, 8.644], [0.022, 4.977, 11.932], [1.559, 10.446, 6.573], [4.188, 8.792, 12.496], [0.732, 6.16, 6.305], [6.57, 6.749, 6.024], [5.262, 7.992, 9.23], [3.713, 6.039, 6.197], [9.44, 8.628, 7.86], [3.912, 6.239, 7.801], [4.941, 2.573, 10.537], [4.226, 9.231, 9.379], [4.32, 8.319, 22.022], [8.556, 4.02, 8.622], [9.779, 0.637, 7.81], [4.86, 0.825, 12.582], [6.172, 5.698, 19.92], [2.232, 6.563, 5.804], [0.292, 2.077, 10.582], [5.414, 5.247, 9.698], [1.407, 8.3, 12.222], [8.407, 3.076, 9.925], [10.396, 7.882, 11.776], [7.074, 5.351, 5.374], [8.817, 5.601, 8.945], [9.519, 3.732, 12.171], [9.993, 3.36, 6.136], [0.385, 5.119, 10.342], [2.676, 1.055, 11.079], [3.708, 4.437, 5.849], [0.615, 10.143, 9.748], [3.584, 1.677, 6.457], [1.469, 4.647, 12.571], [7.146, 3.866, 6.042], [3.081, 4.294, 10.372], [2.976, 8.626, 10.206], [8.457, 9.972, 9.902], [2.944, 8.084, 11.734], [5.812, 2.971, 5.812], [0.742, 2.903, 21.884], [0.741, 6.72, 25.573], [7.744, 6.719, 25.566], [4.244, 0.101, 24.095], [5.993, 2.765, 25.196], [7.743, 0.102, 24.097], [5.993, 4.236, 23.803], [9.495, 6.764, 23.61], [9.492, 2.765, 25.202], [2.213, 1.433, 17.042], [0.806, 9.541, 20.079], [7.705, 2.919, 21.752], [7.591, 9.825, 19.869], [5.994, 6.763, 23.61], [9.494, 4.236, 23.812], [7.838, 4.271, 20.226], [7.186, 1.864, 16.202], [6.411, 7.086, 16.423], [4.432, 4.59, 20.0], [7.744, 5.35, 24.093], [7.739, 3.913, 25.623], [0.707, 5.641, 21.977], [0.744, 5.352, 24.098], [9.645, 7.983, 17.614], [4.916, 1.551, 17.89], [7.856, 8.178, 21.201], [0.64, 4.205, 20.284], [2.409, 1.752, 21.513], [9.936, 8.9, 15.856], [5.648, 9.479, 14.495], [2.49, 1.516, 23.613], [2.492, 9.489, 23.812], [9.454, 1.63, 21.492], [10.194, 7.913, 19.597], [7.739, 5.679, 21.953], [0.741, 0.103, 24.099], [5.995, 1.513, 23.613], [6.162, 6.977, 21.484], [2.489, 6.767, 23.615], [5.671, 0.258, 20.148], [4.243, 5.351, 24.094], [2.763, 8.427, 20.061], [4.245, 6.718, 25.569], [7.515, 1.235, 18.815], [9.492, 9.487, 23.807], [4.244, 3.91, 25.621], [4.137, 0.347, 21.998], [5.994, 9.485, 23.806], [5.972, 1.829, 21.483], [0.892, 0.327, 21.823], [7.637, 0.429, 21.891], [0.743, 1.47, 25.574], [9.494, 2.964, 19.998], [9.584, 7.007, 21.414], [2.493, 2.764, 25.199], [5.578, 5.298, 14.798], [7.742, 9.161, 25.623], [0.74, 9.162, 25.624], [9.506, 5.481, 20.097], [8.066, 8.979, 18.204], [2.431, 6.857, 21.553], [2.492, 8.015, 25.2], [4.244, 9.16, 25.623], [0.743, 3.913, 25.626], [0.82, 8.155, 21.712], [7.743, 1.47, 25.572], [4.378, 5.767, 21.844], [4.242, 1.468, 25.568], [2.493, 4.237, 23.81], [9.492, 1.516, 23.616], [5.994, 8.013, 25.196], [9.492, 8.014, 25.196], [3.747, 7.475, 15.559], [5.152, 8.349, 15.937], [4.242, 4.237, 14.7], [10.408, 1.176, 15.614], [0.689, 9.742, 18.033], [4.284, 9.435, 20.597], [1.804, 2.466, 19.679], [3.534, 3.617, 18.34], [9.507, 0.024, 20.195], [7.232, 5.334, 16.672], [5.791, 4.208, 17.134], [2.467, 5.233, 20.355], [5.614, 8.4, 19.91], [7.898, 3.914, 18.096], [9.994, 6.434, 12.444], [1.08, 4.658, 18.196], [2.028, 9.915, 15.161], [8.631, 6.265, 17.449], [9.377, 9.072, 12.17], [6.718, 2.392, 17.713], [2.98, 0.374, 19.786], [3.234, 6.496, 11.789], [0.666, 10.251, 16.129], [1.212, 7.059, 17.08], [4.695, 2.675, 15.102], [8.022, 4.717, 15.343], [3.629, 6.143, 18.301], [2.779, 4.806, 15.755], [4.103, 2.941, 21.362], [3.172, 1.857, 18.366], [6.017, 3.175, 19.861], [2.239, 5.672, 17.342]]}, "structure_after_r2SCAN": {"cell_angstrom": [10.5, 10.5, 31.0], "elements": "Si Si Si Si O Si O O O O O O O O Si O Si O O O O Si Si O Si O Si Si O Si O Si O O Si O O Si Si O Si O O O Si O Si O O O O O O O O Si O O O Si O O O O O O Si O O O Si O O O O Hf Hf Hf O O Hf O Hf O Hf O O Hf O O Hf Hf O O Hf Hf O O Hf Hf O O O O Hf O O Hf O Hf O O Hf O O O O O O O Hf O O O O Hf Hf O O O O O Hf Hf O O O O O O O O Hf Hf O Mo Mo O O Mo O O O Mo O O O O O O O O O Mo O O Mo O O O O O O Mo O Mo", "tags": "10110101010010101001100110010000001010010001110011011111001011010101111012222222211112211112212111111122111221212121221211121121221112221212222211111111111111111111111111111111", "positions_angstrom": [[5.474, 9.884, 12.859], [0.029, 0.477, 6.365], [4.335, 1.188, 11.058], [1.426, 1.055, 10.037], [0.359, 4.674, 5.726], [9.358, 2.5, 11.15], [9.82, 3.483, 7.748], [8.671, 1.192, 11.84], [0.684, 6.24, 7.935], [6.875, 9.684, 12.045], [0.181, 1.954, 5.713], [3.672, 9.9, 8.017], [10.322, 7.591, 10.145], [10.15, 7.222, 5.737], [4.499, 3.896, 9.655], [7.643, 7.976, 5.815], [10.304, 6.19, 9.29], [6.54, 6.491, 7.613], [8.519, 3.264, 5.445], [4.941, 10.484, 10.138], [5.37, 9.666, 17.285], [5.299, 6.483, 8.625], [2.772, 0.63, 7.416], [4.058, 4.201, 12.86], [8.344, 10.117, 11.517], [7.267, 3.893, 7.667], [9.726, 9.904, 8.886], [2.987, 4.949, 11.886], [4.418, 3.445, 8.116], [9.18, 8.419, 6.241], [9.658, 9.838, 5.566], [4.358, 3.107, 6.546], [4.987, 6.878, 5.534], [2.139, 1.494, 8.644], [0.099, 4.981, 11.944], [1.559, 10.446, 6.573], [4.254, 8.834, 12.554], [0.732, 6.16, 6.305], [6.57, 6.749, 6.024], [5.275, 7.998, 9.218], [3.713, 6.039, 6.197], [9.44, 8.628, 7.86], [3.912, 6.239, 7.801], [4.949, 2.585, 10.508], [4.248, 9.238, 9.372], [5.426, 9.01, 22.001], [8.556, 4.02, 8.622], [9.779, 0.637, 7.81], [4.912, 0.876, 12.545], [7.245, 6.378, 19.865], [2.232, 6.563, 5.804], [0.324, 2.092, 10.577], [5.439, 5.251, 9.692], [1.468, 8.309, 12.244], [8.43, 3.091, 9.943], [10.46, 7.885, 11.769], [7.074, 5.351, 5.374], [8.817, 5.601, 8.945], [9.59, 3.737, 12.193], [9.993, 3.36, 6.136], [0.402, 5.108, 10.342], [2.698, 1.042, 11.07], [3.708, 4.437, 5.849], [0.617, 10.144, 9.752], [3.584, 1.677, 6.457], [1.554, 4.673, 12.575], [7.146, 3.866, 6.042], [3.114, 4.34, 10.389], [3.028, 8.638, 10.247], [8.469, 9.979, 9.896], [3.016, 8.103, 11.774], [5.812, 2.971, 5.812], [1.858, 3.594, 21.854], [1.856, 7.445, 25.54], [8.859, 7.445, 25.533], [5.359, 0.826, 24.062], [7.108, 3.491, 25.163], [8.858, 0.828, 24.064], [7.108, 4.961, 23.77], [10.61, 7.49, 23.577], [10.607, 3.49, 25.17], [3.332, 2.044, 17.016], [1.889, 10.211, 20.05], [8.824, 3.62, 21.708], [8.712, 10.52, 19.857], [7.109, 7.489, 23.577], [10.609, 4.962, 23.779], [8.948, 4.958, 20.171], [8.294, 2.506, 16.2], [7.053, 7.533, 16.325], [5.52, 5.241, 19.989], [8.859, 6.076, 24.06], [8.854, 4.638, 25.59], [1.807, 6.34, 21.943], [1.858, 6.078, 24.066], [10.671, 8.705, 17.572], [6.041, 2.141, 17.868], [8.94, 8.873, 21.184], [1.752, 4.893, 20.247], [3.52, 2.426, 21.479], [10.981, 9.668, 15.838], [5.927, 9.676, 14.422], [3.605, 2.242, 23.58], [3.607, 10.214, 23.779], [10.577, 2.343, 21.457], [11.211, 8.64, 19.569], [8.839, 6.378, 21.908], [1.856, 0.828, 24.066], [7.11, 2.238, 23.58], [7.254, 7.662, 21.436], [3.604, 7.492, 23.582], [6.795, 0.922, 20.151], [5.358, 6.077, 24.061], [3.849, 9.1, 20.055], [5.36, 7.443, 25.536], [8.624, 1.958, 18.842], [10.607, 10.213, 23.774], [5.359, 4.636, 25.588], [5.253, 1.037, 21.966], [7.109, 10.21, 23.773], [7.097, 2.514, 21.449], [2.007, 1.011, 21.798], [8.762, 1.14, 21.878], [1.858, 2.196, 25.541], [10.604, 3.664, 19.959], [10.669, 7.694, 21.377], [3.608, 3.49, 25.166], [6.043, 5.674, 14.321], [8.857, 9.887, 25.59], [1.855, 9.888, 25.591], [10.614, 6.176, 20.052], [9.087, 9.714, 18.16], [3.526, 7.557, 21.519], [3.607, 8.741, 25.167], [5.359, 9.885, 25.59], [1.858, 4.638, 25.593], [1.899, 8.838, 21.676], [8.858, 2.196, 25.539], [5.488, 6.455, 21.817], [5.357, 2.194, 25.535], [3.608, 4.963, 23.777], [10.607, 2.241, 23.583], [7.108, 8.739, 25.163], [10.607, 8.74, 25.163], [4.264, 7.679, 15.692], [5.643, 8.669, 15.946], [4.824, 4.52, 14.529], [11.649, 1.878, 15.513], [1.773, 10.416, 18.008], [5.389, 10.111, 20.562], [2.905, 3.1, 19.652], [4.656, 4.225, 18.342], [10.62, 0.743, 20.167], [8.173, 6.007, 16.703], [6.818, 4.78, 17.102], [3.579, 5.916, 20.338], [6.688, 9.06, 19.862], [8.962, 4.61, 18.055], [10.076, 6.443, 12.453], [2.154, 5.268, 18.199], [3.141, 10.465, 15.169], [9.513, 7.052, 17.398], [9.432, 9.076, 12.156], [7.793, 3.047, 17.691], [4.113, 1.032, 19.758], [3.334, 6.523, 11.856], [1.795, 10.934, 16.107], [2.003, 7.625, 17.055], [5.533, 3.088, 15.059], [8.814, 5.483, 15.263], [4.536, 6.764, 18.181], [3.534, 5.162, 15.748], [5.208, 3.626, 21.347], [4.292, 2.482, 18.34], [7.114, 3.852, 19.841], [3.167, 6.31, 17.202]]}, "run_times": ["melt and quench of 2 cells with the learned potential PET-MAD, 64 runs (176 atoms): 2,245 to 7,920 s each on 4 vCPUs (AMD EPYC, Intel Xeon).", "r²SCAN relaxation, 128 runs (176 atoms): 134 to 1,519 s each on 16 vCPUs (AMD EPYC, Intel Xeon).", "HSE06 single point, 4 runs (176 atoms): 613 to 1,022 s each on 16 vCPUs (AMD EPYC, Intel Xeon)."]}